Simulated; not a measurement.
{"formula": "Ta5Nb4V", "space_group": "P4/mmm", "property": "Bader charges", "method": {"name": "r²SCAN, with Bader's analysis of the density", "program": "our DFT code", "known_error": "In our tests on over 100 crystals, our DFT code's and VASP's mean charges of an element differed by 0.01 e in the median, and by about 0.3 e at most, in perchlorates, where our DFT code's match a calculation with all the electrons."}, "notes": ["Sites are numbered by element in the order of the structure's list, and are given only where an element's atoms differ by 0.05 e or more.", "A Bader charge is not an oxidation state: in a salt it's usually smaller, and in an alloy it also counts how the atoms share the space.", "Our own script averages the atoms' charges, and gives any maximum of the density on a bond between two like atoms of a non-metal or metalloid to those atoms.", "Electrons between the atoms, as in an electride, count as an atom's unless the density has a maximum there.", "The values leave out spin–orbit coupling.", "The remaining notes are on the crystal's structure and ground state.", "r²SCAN can give a metal moments that are too large, or that the real one lacks, and can choose the wrong order."], "values": {"mean_charges_e": {"Ta": -0.13, "Nb": 0.09, "V": 0.29}, "charges_of_unlike_sites_e": {"Ta1": -0.1, "Ta2": -0.1, "Ta3": -0.17}, "mean_basin_volumes_Å3": {"Ta": 19.0, "Nb": 17.2, "V": 13.3}}, "structure": {"cell": {"a": 3.292, "c": 16.325}, "sites": [["Ta", "1a", 0, 0, 0], ["Ta", "2g", 0, 0, 0.2039], ["Ta", "2g", 0, 0, 0.4058], ["Nb", "2h", 0.5, 0.5, 0.1017], ["Nb", "2h", 0.5, 0.5, 0.3047], ["V", "1d", 0.5, 0.5, 0.5]], "relaxed_in": "r²SCAN", "starting_structure": "a calculated one from the Alexandria database"}, "ground_state": {"method": "r²SCAN", "program": "our DFT code", "energy_above_hull_meV_per_atom": 32, "magnetic_order": "antiferromagnetic"}, "run_times": {"this_property": ["Our DFT code, r²SCAN single point with Bader charges (20 atoms, 256 k-points, spin-polarised): 58 s on 16 vCPUs (AMD EPYC)."]}}